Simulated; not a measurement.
{"formula": "AlRhO3", "space_group": "P6_3/mmc", "property": "surface energy and band edges", "of": {"face": "(0 0 0 1)", "termination": "half a plane of AlO, with O at 1.93 Å beneath it as cut"}, "method": {"name": "r²SCAN on a slab, with HSE06 for the band edges that are marked so", "program": "dft", "known_error": "In our tests on ten faces, ionisation energies were on average 0.4 eV off in HSE06 and 0.8 in r²SCAN, and up to 1.1 and 1.7 too low (MgO), and seven faces' affinities 0.3 and 0.4 eV off on average, and up to 0.9 and 1.2; the surface energy is untested."}, "notes": ["The band edges are the crystal's own, and leave out the face's states in the gap.", "The cut leaves half of one plane on each side, and a face that ends in a whole plane can have very different values.", "The cut breaks 23.8 Al–O (1.80 to 1.93 Å) bonds per nm², for the two new faces together.", "The slab is bare and stoichiometric. A learned potential (PET-OMat) chose its cut and starting positions, from which r²SCAN relaxed it, with its middle held. A reconstruction may have been missed.", "The remaining notes are on the crystal's structure and ground state.", "In our tests on compounds of Rh, Ir, Pd, Pt or Au with oxygen or a halogen, the gap in r²SCAN was typically 30 to 50% narrower than HSE06's, which may itself be too wide."], "caution": "Some of these results are doubtful; see the notes after them.", "values": {"surface_energy_J_per_m2": 1.88, "ionisation_energy_eV": 6.05, "electron_affinity_eV": 3.82, "ionisation_energy_hse06_eV": 7.19, "electron_affinity_hse06_eV": 3.34, "gap_at_face_eV": 1.93, "filled_surface_states_above_valence_top_eV": 0.3, "tensile_surface_stress_averaged_over_directions_N_per_m": 1.2, "outer_atoms_move_out_from_slab_middle_A": {"O": 0.33, "Al": -0.33}}, "structure": {"cell": {"a": 3.116, "c": 11.757}, "sites": [["Al", "2c", "1/3", "2/3", 0.25], ["Rh", "2a", 0, 0, 0], ["O", "2b", 0, 0, 0.25], ["O", "4f", "1/3", "2/3", 0.0861]], "relaxed_in": "r²SCAN", "starting_structure": "a calculated one from the Materials Project", "slab": {"atoms": 40, "thickness_A": 23.5, "surface_cell": {"a": 3.12, "b": 5.4, "gamma": 90.0}}}, "ground_state": {"method": "r²SCAN", "program": "dft", "energy_above_hull_meV_per_atom": 39, "magnetic_order": "none"}, "notes_on_the_results": {"notes": ["Relaxing moves O atoms by up to 1.8 Å, so the values are of a face that has rearranged, and may no longer end as it was cut.", "Another cut of this face, which the learned potential puts about as low or lower, wasn't calculated to the end or failed a check.", "The remaining notes are on the crystal's structure and ground state.", "The crystal lies 39 meV per atom above another structure of this formula, one from our own calculations in space group P6_3/mmc too but with its atoms arranged differently."]}, "run_times": {"this_property": ["The learned potential PET-OMat, first guess at the structure, which DFT may not use (10 atoms): 9 s on 4 vCPUs (AMD EPYC).", "The learned potential PET-OMat, screening and relaxations of candidate slabs, 3 runs (at most 128 atoms): from 58 s (1 face) to 5.3 min (13 faces) on 16 vCPUs, summing to 8.4 min.", "r²SCAN single point, 8 runs: from 6 s (10 atoms, 147 k-points) to 2.2 min (10 atoms, 2,250 k-points) on 4 vCPUs (Intel Xeon), summing to 5.9 min.", "r²SCAN single point, 7 runs (cell with vacuum): from 16 s (80 atoms, 6 k-points) to 5.4 min (60 atoms, 90 k-points) on 16 vCPUs (Intel Xeon), summing to 11 min.", "r²SCAN single point, 5 runs: from 10 s (10 atoms, 1,944 k-points) to 19 s (20 atoms, 28 k-points, cell with vacuum) on 4 vCPUs, summing to 67 s.", "r²SCAN relaxation in a fixed cell, 5 runs (cell with vacuum): from 14 s (40 atoms, 18 k-points, 5 steps) to 2.2 min (120 atoms, 8 k-points, 7 steps) on 16 vCPUs (Intel Xeon), summing to 5.0 min.", "r²SCAN single point with band energies, 3 runs (cell with vacuum): from 37 s (40 atoms, 28 k-points, bands at 37 k-points) to 2.3 min (120 atoms, 15 k-points, bands at 17 k-points) on 16 vCPUs (Intel Xeon), summing to 4.0 min.", "r²SCAN single point with band energies, 2 runs (10 atoms, bands at 1 k-point): 7 s (128 k-points) and 7 s (98 k-points) on 4 vCPUs (Intel Xeon).", "HSE06 single point with band energies (10 atoms, 128 k-points, bands at 6 k-points): 13 s on 16 vCPUs (Intel Xeon).", "HSE06 single point, 3 runs (cell with vacuum): from 29 s (20 atoms, 12 k-points) to 3.1 min (80 atoms, 6 k-points) on 16 vCPUs (Intel Xeon), summing to 4.9 min.", "r²SCAN relaxation in a fixed cell (20 atoms, 18 k-points, cell with vacuum, 5 steps): 17 s on 4 vCPUs (AMD EPYC).", "Together these used 9.5 vCPU-hours.", "These runs were for 5 cuts of its faces together."]}}